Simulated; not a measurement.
{"formula": "Bi3AsS6", "space_group": "P2_1/m", "property": "lattice thermal conductivity", "of": {"temperature_K": 300}, "method": {"name": "harmonic phonons by finite displacements in r²SCAN+rVV10", "program": "Our DFT code for the forces and phonopy 4.13 for the interpolation, with our own scripts for the force constants and sums", "known_error": "In our tests of r²SCAN, 11 of 136 crystals with a measured structure had an imaginary mode, and in 7 crystals whose lowest mode was at 20i to 73i cm⁻¹, VASP's lay within 9 cm⁻¹ of it."}, "notes": ["Wavevectors q are in the reciprocal axes of the conventional cell.", "The vibrations are calculated without spin–orbit coupling, which can shift them with such heavy atoms.", "The remaining notes are on the crystal's structure and ground state.", "The ground state's two gaps alone don't show whether spin–orbit coupling has inverted the bands.", "Without spin–orbit coupling, the gap in r²SCAN+rVV10 of a compound of Pb, Bi or Po can be far wider than the real one, as it is in PbTe and Bi₂Te₃."], "caution": "Some of these results are doubtful; see the notes after them.", "structure": {"cell": {"a": 11.838, "b": 3.875, "c": 11.789, "beta": 108.04}, "sites": [["Bi", "2e", 0.0411, 0.25, 0.3344], ["Bi", "2e", 0.4315, 0.25, 0.8499], ["Bi", "2e", 0.6553, 0.25, 0.5718], ["As", "2e", 0.8092, 0.25, 0.0406], ["S", "2e", 0.0577, 0.25, 0.8986], ["S", "2e", 0.2282, 0.25, 0.2622], ["S", "2e", 0.3945, 0.25, 0.0667], ["S", "2e", 0.4352, 0.25, 0.6079], ["S", "2e", 0.7528, 0.25, 0.2061], ["S", "2e", 0.8723, 0.25, 0.5096]], "relaxed_in": "r²SCAN+rVV10", "starting_structure": "a calculated one from the Alexandria database"}, "values": {"conductivity_W_per_m_K": null}, "ground_state": {"method": "r²SCAN+rVV10", "program": "our DFT code", "energy_above_hull_meV_per_atom": 71, "magnetic_order": "none"}, "notes_on_the_results": {"notes": ["No conductivity was calculated, since the Boltzmann equation needs every phonon to be real.", "There are imaginary modes at 4 of the 8 wavevectors that were calculated. The lowest calculated mode is 67i cm⁻¹ at q = (0, 0, 1/2). It has 57% of its kinetic energy on As and 42% on S, and moves the atoms mostly along b. So the crystal would distort at 0 K, unless zero-point motion prevents it. Heat can make such a structure stable, which harmonic phonons can't show."]}, "run_times": {"this_property": ["Our DFT code, r²SCAN+rVV10 single point, 161 runs: from 28 s (20 atoms, 128 k-points) to 5.5 min (40 atoms, 64 k-points) on 16 vCPUs, summing to 5.6 h.", "Our DFT code, r²SCAN DFPT permittivity and Born charges with their ground state (20 atoms, 48 k-points, 144-point k-mesh for the density and further k-points of its own for the field's response): 2.7 min on 16 vCPUs (AMD EPYC).", "phonopy, phonon spectrum and thermal properties from given force constants (20 atoms): 5 s on 4 vCPUs (AMD EPYC).", "phonopy, phonon density of states from given force constants (20 atoms): 2 s on 4 vCPUs (AMD EPYC).", "Together these used 90 vCPU-hours."]}}